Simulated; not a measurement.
{"formula": "BaZnO2", "space_group": "Cmcm", "property": "Seebeck coefficient against doping and temperature", "of": {"carriers": "electrons"}, "method": {"name": "Boltzmann equation at a constant relaxation time, on r²SCAN's bands with spin–orbit coupling", "program": "The DFT code and BoltzTraP2 26.3.1", "known_error": "In our only tests with gaps over 1 eV in r²SCAN, on three oxides and TiCoSb, whose gaps reach 2.2 eV, it fell short of all 14 measured coefficients, typically by a third."}, "notes": ["BoltzTraP2 interpolated the bands from 178 k-points that symmetry leaves distinct, and misses further points near the edges by about 1 meV.", "Each mass is that of one parabolic band with as many electrons and the same conductivity or Seebeck coefficient.", "The values without an axis are for grains of all orientations side by side.", "While one sign of carrier conducts, the coefficient depends on how the relaxation time changes with energy, and not on its length. The second set of values has scattering in proportion to the density of states, which in doped crystals missed measurements by more, nearly always falling short, and sometimes had the wrong sign.", "Doping only moves the Fermi level in the static crystal's bands, which is crude at 10²¹ per cm³. Phonon drag and polarons are left out, and whether the crystal can be so doped or so heated isn't calculated.", "The remaining notes are on the crystal's structure and ground state.", "The gap in r²SCAN is typically 20 to 30% too narrow, by our tests."], "caution": "Some of these results are doubtful; see the notes after them.", "structure": {"cell": {"a": 3.478, "b": 11.986, "c": 5.945}, "sites": [["Ba", "4c", 0, 0.3728, 0.25], ["Zn", "4c", 0, 0.1073, 0.25], ["O", "4a", 0, 0, 0], ["O", "4c", 0, 0.691, 0.25]], "relaxed_in": "r²SCAN", "starting_structure": "a calculated one from the Alexandria database"}, "values": {"net_doping_per_cm3": [1e+18, 1e+19, 1e+20, 1e+21], "seebeck_coefficient_microvolt_per_K": {"300 K": [-361, -176, -51, null], "600 K": [-453, -259, -98, null], "900 K": [-509, -314, -140, null]}, "seebeck_coefficient_with_scattering_by_density_of_states_microvolt_per_K": {"300 K": [-311, -133, -29, null], "600 K": [-400, -209, -59, null], "900 K": [-452, -257, -87, null]}, "seebeck_coefficient_by_axis_microvolt_per_K": {"a": {"300 K": [-362, -176, -52, null], "600 K": [-453, -259, -99, null], "900 K": [-511, -315, -144, null]}, "b": {"300 K": [-361, -175, -51, null], "600 K": [-452, -258, -98, null], "900 K": [-508, -312, -138, null]}, "c": {"300 K": [-362, -176, -52, null], "600 K": [-453, -259, -98, null], "900 K": [-508, -313, -138, null]}}, "conductivity_over_relaxation_time_1e18_per_ohm_m_s": {"300 K": [0.077, 0.76, 6.9, null], "600 K": [0.073, 0.72, 6.7, null], "900 K": [0.07, 0.69, 6.5, null]}, "conductivity_over_relaxation_time_by_axis_1e18_per_ohm_m_s": {"a": {"300 K": [0.089, 0.87, 7.9, null], "600 K": [0.084, 0.84, 7.8, null], "900 K": [0.081, 0.8, 7.5, null]}, "b": {"300 K": [0.069, 0.68, 6.1, null], "600 K": [0.065, 0.64, 5.9, null], "900 K": [0.062, 0.61, 5.7, null]}, "c": {"300 K": [0.073, 0.72, 6.6, null], "600 K": [0.07, 0.69, 6.4, null], "900 K": [0.067, 0.66, 6.2, null]}}, "fermi_level_above_the_conduction_band_bottom_eV": {"300 K": [-0.04, 0.03, 0.2, null], "600 K": [-0.14, -0.01, 0.19, null], "900 K": [-0.26, -0.08, 0.17, null]}, "conductivity_mass_in_electron_masses": {"300 K": [0.37, 0.37, 0.41, null], "600 K": [0.39, 0.39, 0.42, null], "900 K": [0.4, 0.41, 0.44, null]}, "seebeck_mass_in_electron_masses": {"300 K": [0.36, 0.36, 0.37, null], "600 K": [0.36, 0.37, 0.38, null], "900 K": [0.38, 0.38, 0.4, null]}, "highest_power_factor_over_relaxation_time_1e10_W_per_m_K2_s": {"300 K": 2.5, "600 K": 7.0, "900 K": 16}, "doping_at_that_power_factor_per_cm3": {"300 K": 2e+19, "600 K": 5e+20, "900 K": 5e+20}, "seebeck_coefficient_at_that_power_factor_microvolt_per_K": {"300 K": -133, "600 K": -52, "900 K": -76}, "with_a_coefficient_of_at_least_100_microvolt_per_K": {"highest_power_factor_over_relaxation_time_1e10_W_per_m_K2_s": {"600 K": 6.8, "900 K": 13}, "doping_at_that_power_factor_per_cm3": {"600 K": 5e+19, "900 K": 2e+20}, "seebeck_coefficient_at_that_power_factor_microvolt_per_K": {"600 K": -134, "900 K": -101}}, "gap_of_these_bands_eV": 2.82}, "ground_state": {"method": "r²SCAN", "program": "dft", "energy_above_hull_meV_per_atom": 6, "magnetic_order": "none"}, "notes_on_the_results": {"notes": ["The bands have a gap of 2.82 eV, against a gap of 2.82 eV without spin–orbit coupling.", "Within 0.3 eV of their bottom, the conduction bands have minima at Γ (one valley).", "A null Seebeck coefficient at one doping is where the Fermi level would lie over 0.5 eV beyond the gap, which wasn't calculated.", "The highest power factor is sought among the dopings of 10¹⁷ to 10²¹ per cm³ that give the coefficient the carriers' own sign, and leave the Fermi level within 0.5 eV of the gap. At 600 and 900 K it is still rising at one of those limits. At 600 and 900 K its coefficient is under 100 μV/K in size, so the carriers' own conduction of heat would leave a poor thermoelectric.", "The remaining notes are on the crystal's structure and ground state.", "The crystal lies 6 meV per atom above another structure of this formula, a measured one (COD 1540010) in space group P3_121."]}, "run_times": {"this_property": ["r²SCAN+SOC single point with band energies, 3 runs (8 atoms, 80 k-points): from 7 s (bands at 27 k-points) to 11 s (bands at 96 k-points) on 16 vCPUs (AMD EPYC), summing to 26 s.", "BoltzTraP2, band interpolation and Boltzmann transport (8 atoms, 8 bands, 178 irreducible k-points): 5 s on 4 vCPUs (AMD EPYC).", "BoltzTraP2, band interpolation and search for valleys (8 atoms, 8 bands, 178 irreducible k-points): 3 s on 4 vCPUs (AMD EPYC).", "Together these used 7.5 vCPU-minutes."]}}